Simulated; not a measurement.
{"material": "amorphous Sn₆₈Al₁₈In₁₄ oxide", "nominal_atomic_percent": {"Al": 6.34, "In": 4.93, "O": 64.79, "Sn": 23.94}, "how_its_cells_were_made": "The learned potential PET-MAD-S 1.6 cooled 6 melts of about 100 atoms (starting temperature 3600 to 3900 K) at 78 to 85 K/ps, with its pressure corrected to DFT's, to 45% of their starting temperature, and then to 300 K in a few ps. VASP, in r²SCAN+rVV10 without spin, then relaxed each glass's atoms and volume at 0 K. Springs kept the hot anions from pairing. So fast a quench leaves more disorder than a real glass has, and the composition may really crystallise or unmix.", "cell": "Number 5 of 6. One cell's values scatter about the glass's.", "atoms_in_the_cell": {"Al": 6, "In": 4, "O": 63, "Sn": 24}, "structure": {"method": "A learned potential's quench, last relaxed in r²SCAN+rVV10 by our DFT code.", "cubic_cell_side_angstrom": 10.599, "positions_angstrom": {"Al": [[1.29, 4.52, 0.14], [1.16, 0.25, 3.95], [7.51, 4.59, 1.53], [4.48, 3.87, 1.91], [3.69, 9.84, 1.87], [6.94, 10.53, 8.89]], "In": [[2.73, 3.19, 7.67], [5.79, 5.38, 9.52], [8.92, 1.93, 10.29], [9.72, 7.06, 6.45]], "O": [[2.47, 3.29, 0.92], [6.1, 7.52, 9.97], [8.75, 0.34, 8.67], [6.7, 8.96, 8.0], [9.07, 7.23, 4.49], [3.19, 1.55, 6.19], [3.58, 4.62, 6.29], [3.02, 0.14, 3.48], [5.59, 7.09, 2.51], [3.75, 2.85, 3.34], [1.18, 6.45, 7.03], [0.62, 0.27, 7.88], [5.02, 3.06, 8.75], [0.3, 7.69, 9.38], [5.07, 2.38, 1.05], [4.64, 5.17, 0.62], [0.5, 4.69, 1.97], [2.85, 1.37, 8.84], [8.06, 10.18, 5.32], [1.26, 3.94, 4.75], [5.51, 10.22, 1.79], [8.64, 8.78, 10.36], [8.82, 6.33, 8.26], [6.24, 7.74, 5.54], [7.95, 2.96, 1.24], [2.09, 6.29, 0.34], [8.2, 3.34, 8.83], [3.69, 7.01, 5.33], [1.08, 6.74, 4.16], [3.2, 8.35, 2.86], [2.15, 4.67, 9.06], [5.2, 10.24, 9.57], [8.55, 0.49, 1.43], [1.04, 1.67, 2.67], [6.4, 4.94, 7.56], [6.51, 5.36, 4.87], [5.15, 10.16, 4.66], [0.14, 1.16, 5.19], [10.07, 7.38, 1.43], [8.94, 3.35, 3.92], [0.26, 10.32, 0.26], [9.47, 4.92, 6.2], [4.08, 8.41, 0.61], [4.3, 6.59, 8.19], [8.54, 2.2, 6.45], [0.23, 9.64, 3.13], [5.73, 2.87, 5.69], [7.73, 8.53, 2.43], [2.65, 8.72, 8.71], [8.28, 5.64, 2.69], [7.6, 5.58, 0.1], [6.84, 1.22, 10.15], [10.33, 5.1, 10.0], [0.27, 2.63, 10.34], [3.27, 5.13, 2.85], [3.13, 0.43, 0.68], [0.53, 3.22, 7.33], [1.83, 9.71, 5.53], [6.34, 1.67, 3.58], [4.26, 9.42, 6.89], [6.12, 4.22, 2.57], [6.36, 0.85, 7.45], [9.69, 8.96, 7.18]], "Sn": [[4.71, 8.5, 8.79], [2.51, 10.5, 7.33], [10.23, 9.53, 9.08], [7.01, 3.49, 4.24], [6.7, 2.83, 7.5], [10.19, 6.2, 3.02], [3.49, 8.93, 4.75], [1.87, 3.53, 2.9], [9.53, 9.38, 1.72], [9.19, 6.79, 10.2], [10.13, 3.11, 5.49], [7.17, 7.02, 3.83], [4.54, 1.48, 9.97], [6.19, 8.43, 1.12], [9.44, 0.3, 6.53], [6.74, 1.32, 1.66], [2.14, 5.7, 5.42], [2.04, 6.74, 8.9], [3.6, 6.7, 1.64], [1.42, 1.36, 0.68], [9.73, 4.46, 8.17], [4.46, 1.49, 4.58], [5.2, 5.96, 6.3], [6.39, 9.7, 6.18]]}}, "density": {"method": "The volume that VASP's r²SCAN+rVV10 gave after the learned potential's quench.", "known_error": "It was 4% from the measured density (root mean square) in 45 oxide glasses and dense films.", "g_per_cm3": 6.25}, "thermal_conductivity": {"method": "Calculated by the harmonic theory of Allen and Feldman, in r²SCAN+rVV10 without spin, by our plane-wave PAW DFT code. That relaxed the cell's atoms again at its volume, to 0.003 eV/Å, and found its force constants by perturbation theory, at 500 eV and Γ. They were interpolated to 4×4×4 wavevectors, with the long-ranged forces of the Born charges. A mode's diffusivity sums its couplings to the others by the heat flux, and we gave that sum's delta function a Gaussian's standard deviation of 1.2 meV, which is four spacings of the lower half of the modes. The modes have Bose–Einstein statistics, and the structure is frozen at every temperature. Anharmonicity, the long free paths of sound waves, any electrons' heat and a film's interfaces are left out.", "known_error": "It usually reads low, and it failed its check on films. For about 55 bulk oxide glasses at room temperature, it gave a median 0.8 of the measured value, and 0.65 to 1.1 for eight in ten. About a quarter of those were measured as diffusivities, which we multiplied by our own heat capacities. For 19 oxide and nitride films the median was 0.8 too, but that range was 0.5 to 1.6, and it predicted the changes between one laboratory's films no better than assuming none. In–Zn and In–Ga–Zn oxides read 0.45 to 0.75, and no oxide of Hf or Zr could be checked. Other temperatures are nearly unchecked, and the cold values can be much lower still, as Si₃N₄'s was at 100 K.", "at_300_k_w_per_m_k": 0.789, "along_x_y_and_z_at_300_k_w_per_m_k": [0.736, 0.845, 0.787], "by_temperature_w_per_m_k": {"100 K": 0.403, "150 K": 0.549, "200 K": 0.657, "250 K": 0.734, "300 K": 0.789, "400 K": 0.858, "500 K": 0.896, "600 K": 0.919}}, "dielectric_response": {"method": "Perturbation theory in r²SCAN+rVV10 by our DFT code, on a shifted 2×2×2 mesh, with the ions' part from the harmonic modes at Γ. One soft mode can dominate that part in a cell.", "known_error": "These weren't themselves checked against measurements. In 356 oxide cells both constants were a median 2% above those of a method in VASP, whose static constant erred by about 25% against measured oxides. That one was 1.6 to 1.8 times too high for five of nine films with much La or Zr, and only 0.4 to 0.6 of the four highest measured constants, those of Nb₂O₅, SrTa₂O₆, LaLuO₃ and a bismuth borate.", "electronic_dielectric_constant": 4.1, "static_dielectric_constant": 13.9, "mean_born_charges_e": {"Al": 3.03, "In": 3.4, "O": -2.05, "Sn": 4.06}}, "run_times": ["r²SCAN+rVV10 relaxation, perturbation theory with a field and Allen–Feldman sums in our DFT code (97 atoms): 632 s on 16 vCPUs (AMD EPYC)."]}